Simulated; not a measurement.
{"material": "amorphous SiO₂/largely crystalline HfO₂ with an oxide layer of 50% Dy and 50% Zr, at 10.9×10¹⁴ cations/cm²", "family": "thinner and thicker dipole layers between amorphous silica and largely crystalline hafnia", "design": {"dopant": "Dy", "codopant": "Zr", "share": 50, "cations": 12}, "added_cations_1e14_per_cm2": {"Dy": 5.44, "Zr": 5.44}, "method": "Learned potentials made this structure. NEP89 quenched the two films, and PET-MAD relaxed them, and then, with every mass set to 25 u, melted the middle of the stack at 5000 K, held it at 3200 K for 4.5 ps, cooled it to 1400 K in 9 ps and then to 100 K, and relaxed it. r²SCAN in our DFT code at 500 eV (PAW, Γ point, dipole correction) then relaxed it for up to 12 steps, towards 0.12 eV/Å. Atoms tagged 0 stayed where the potentials put them, and those tagged 2 moved as one body. The undoped stacks' and crystalline oxides' values were calculated beforehand in our DFT code, with the same PAW files. A threshold shift is the vacuum step of a blank, which is the same stack with a layer of HfO₂, less this stack's. The learned potential is poor for open 4f shells, so it melted Y in place of Dy, and only the DFT relaxation tells the two apart. There Dy is trivalent, with its 4f electrons held in the core, so their levels are left out of the gap. The blank's layer has as many cations as this one. What HSE06 adds to the blank is taken from a blank with eight. No cell was tested for whether bonds still join the silica to the hafnia.", "check_against_measurements": "At this dose the method failed its check. With La, Al and Y, mean shifts from the blank were 0.37 V off, where predicting no shift gives 0.29, though the three came out in the measured order. From the stack with no layer, which wasn't the check's zero, they were 0.20 V off. The measured values were interpolated or scaled from other doses, and the other elements and quantities are unchecked at this one. Measured with Dy alone, in other stacks: about −0.25 V from a 1 nm cap, of which an unknown share reached the interface (Van Elshocht et al., Journal of Vacuum Science and Technology B 27, 209, 2009). No measured shift was compared for Zr.", "limits": "There is no silicon channel, gate metal or fixed charge, and the layer was put at the interface by hand. The potentials have no explicit long-range electrostatics. PET-MAD's energies favour large dipoles more than r²SCAN's do, so it probably exaggerates differences between layers. The slab's free faces can set its gap. The melt's height is fixed by an assumed volume for each oxide, which the added thickness mostly repeats.", "note": "This is one small glass. Its step scatters from glass to glass by 0.6 to 1.2 V, depending on the layer, so only the mean of many is a prediction. A state's shares are as our DFT code divides it among the atoms, and another division would give other shares.", "caution": "Some of these results are doubtful; see the notes after them.", "zero_of_the_shifts": "The blank only adds HfO₂ to HfO₂, which should shift nothing, yet its vacuum step lies 0.41 ± 0.05 V from that of the stack with no layer, for an unknown cause. So the zero of these shifts is unsure by about that much, and those from the blank were mostly more negative than the measured ones. This layer's mean shift is negative from the blank and positive from the stack with no layer, so the calculation doesn't show which way it moves a threshold.", "threshold_shift_of_all_cells_V": {"mean": -0.297, "standard_error": 0.068, "cells": 128, "mean_from_the_stack_with_no_layer": 0.113}, "r2SCAN": {"vacuum_step_hafnia_less_silica_eV": -1.373, "slab_gap_eV": 3.963, "highest_filled_state_shares": {"Si": 0.01, "O": 0.94, "Hf": 0.0, "Zr": 0.01, "Dy": 0.04}, "lowest_empty_state_shares": {"Si": 0.0, "O": 0.4, "Hf": 0.59, "Zr": 0.0, "Dy": 0.01}, "threshold_shift_V": -0.877, "largest_force_left_eV_per_angstrom": 0.275, "dopants": {"Dy": {"effective_coordination_number": 5.75, "oxygen_bond_angstrom": 2.284, "share_of_its_oxygens_on_Si": 0.31, "share_of_its_oxygens_on_Hf": 0.38}, "Zr": {"effective_coordination_number": 5.17, "oxygen_bond_angstrom": 2.078, "share_of_its_oxygens_on_Si": 0.32, "share_of_its_oxygens_on_Hf": 0.32}}, "Si_O_Si_bridges": 41, "oxygens_on_one_Si": 13, "O_O_bonds": 0}, "structure_from_the_learned_potentials": {"cell_angstrom": [10.5, 10.5, 31.0], "elements": "Si O O O O Si Si O O O Si O Si O O Si Si O Si Si O O O O O O O Si O O Si O O O O O O O Si O Si Si O O Si O Si O O O O Si O O O O Si O O O Si O O Si O O Si O O Si Si Si O Hf Hf O O O O O O O O Hf O Hf O O O O O Hf O Hf O Hf O O O O O Hf Hf O O Hf Hf O O O O O Hf Hf O O O O Hf Hf O O O O Hf Hf O O O O Hf Hf O O Hf Hf O Hf Hf O O O Hf O Zr O O Dy O O Zr Dy Zr O O O Zr O O O O O O O Zr Dy O Dy O Dy O O O Dy O Zr O", "tags": "000001011011011100101010101100101100001101100101011011011110000110100100221222121111112221212121122121112212111222111122122112111222222112212211111111111111111111111111111111111", "positions_angstrom": [[2.89, 8.423, 6.02], [7.888, 6.806, 6.368], [8.286, 2.009, 7.347], [9.665, 8.575, 5.872], [4.387, 8.602, 5.445], [1.8, 8.718, 16.885], [6.776, 9.222, 8.902], [4.046, 3.029, 10.161], [0.65, 8.228, 12.232], [8.072, 8.752, 8.038], [3.599, 0.016, 13.63], [9.992, 5.125, 11.045], [1.938, 3.24, 7.087], [7.331, 0.021, 9.759], [0.076, 5.953, 13.545], [9.22, 6.17, 10.015], [1.843, 8.073, 8.561], [3.144, 2.26, 6.608], [9.982, 8.723, 11.222], [1.388, 6.0, 6.562], [6.358, 2.146, 10.765], [4.971, 0.527, 5.855], [4.559, 1.243, 13.159], [1.742, 9.541, 5.663], [7.802, 6.292, 10.765], [8.966, 5.626, 8.557], [9.993, 7.6, 10.01], [9.587, 5.255, 12.595], [0.643, 9.047, 8.02], [0.4, 2.81, 6.783], [10.429, 1.292, 10.439], [2.182, 4.626, 6.324], [2.924, 6.929, 12.39], [2.021, 7.989, 15.42], [7.006, 9.18, 5.61], [5.868, 2.868, 6.299], [1.496, 6.551, 8.094], [10.315, 5.756, 6.264], [2.217, 8.305, 11.786], [6.308, 8.247, 10.128], [8.16, 8.385, 6.444], [7.504, 1.027, 11.086], [7.315, 0.417, 12.536], [10.125, 0.452, 6.392], [8.85, 5.644, 6.933], [1.317, 2.163, 10.808], [0.329, 9.528, 6.482], [2.253, 8.253, 10.137], [4.987, 1.571, 8.359], [8.999, 1.804, 11.015], [4.681, 4.862, 12.742], [9.874, 1.693, 7.364], [10.47, 10.21, 10.843], [2.805, 9.679, 12.43], [2.157, 7.042, 5.585], [8.48, 8.565, 11.812], [7.155, 7.653, 11.4], [2.401, 4.619, 11.123], [3.291, 9.501, 17.048], [5.635, 9.435, 7.775], [4.702, 1.822, 6.766], [6.578, 3.609, 8.661], [3.113, 8.473, 7.637], [3.136, 5.295, 12.403], [2.78, 0.837, 14.836], [1.97, 3.516, 8.672], [2.429, 3.268, 10.198], [10.328, 1.296, 8.849], [8.047, 4.34, 6.469], [5.497, 2.623, 9.504], [7.188, 3.207, 7.191], [5.518, 9.542, 6.162], [3.41, 2.115, 23.727], [10.409, 0.644, 25.121], [1.634, 7.478, 20.04], [6.905, 2.114, 23.732], [5.154, 4.602, 25.497], [5.16, 7.043, 25.548], [5.223, 8.688, 21.864], [5.161, 9.851, 25.494], [7.995, 4.657, 16.628], [3.332, 3.14, 16.451], [4.611, 9.43, 14.261], [3.379, 10.016, 21.457], [1.528, 1.624, 17.877], [10.442, 4.918, 21.476], [10.406, 4.642, 23.54], [10.404, 7.366, 23.735], [10.415, 9.893, 23.536], [10.18, 0.986, 19.645], [1.662, 9.848, 25.491], [5.106, 7.359, 20.165], [3.407, 4.643, 23.542], [3.386, 4.775, 21.387], [10.407, 2.117, 23.734], [6.868, 4.856, 21.454], [1.632, 8.801, 21.854], [3.408, 7.363, 23.738], [8.655, 4.602, 25.496], [5.094, 5.966, 21.672], [6.912, 7.361, 23.729], [1.477, 2.496, 19.727], [8.671, 7.405, 20.072], [10.425, 6.196, 19.822], [1.662, 1.79, 25.544], [3.41, 0.644, 25.119], [5.228, 2.18, 20.162], [8.654, 7.046, 25.555], [8.617, 8.742, 21.827], [10.38, 8.714, 19.936], [8.616, 3.494, 21.913], [3.414, 9.888, 23.537], [6.908, 5.896, 25.124], [8.656, 3.232, 24.023], [5.126, 3.451, 21.898], [1.728, 6.045, 21.566], [3.501, 3.274, 19.892], [1.622, 4.228, 18.55], [6.906, 0.646, 25.123], [8.657, 8.482, 24.02], [5.082, 0.708, 21.506], [1.655, 4.598, 25.496], [8.662, 9.855, 25.488], [8.629, 6.009, 21.568], [8.562, 2.24, 20.193], [1.657, 8.479, 24.02], [3.387, 5.889, 16.151], [6.919, 0.879, 19.654], [4.286, 0.981, 18.769], [5.155, 1.795, 25.55], [5.157, 3.234, 24.022], [5.16, 8.48, 24.021], [1.651, 7.04, 25.55], [6.908, 9.892, 23.539], [10.403, 5.894, 25.126], [6.95, 10.056, 21.411], [1.622, 3.502, 21.788], [1.658, 3.232, 24.02], [3.405, 5.894, 25.127], [5.532, 4.377, 17.761], [8.656, 1.794, 25.549], [6.909, 4.639, 23.541], [10.428, 10.165, 21.306], [6.851, 3.426, 20.02], [3.271, 1.146, 16.912], [6.886, 8.75, 19.827], [6.794, 6.151, 19.795], [5.843, 9.91, 18.07], [6.159, 6.397, 15.477], [0.552, 9.701, 16.843], [6.762, 6.051, 17.497], [9.95, 0.918, 17.338], [7.043, 2.872, 16.6], [8.657, 2.636, 18.109], [6.414, 9.248, 16.194], [8.21, 4.743, 13.116], [3.424, 4.721, 17.759], [3.509, 6.032, 19.658], [0.499, 5.118, 16.218], [2.454, 4.63, 13.738], [5.3, 7.538, 18.021], [8.14, 1.358, 15.86], [6.378, 7.184, 12.705], [1.701, 7.574, 18.032], [6.398, 5.394, 13.797], [4.546, 7.928, 15.819], [1.858, 0.77, 21.008], [9.9, 4.864, 17.973], [5.4, 1.367, 16.36], [6.506, 0.237, 14.56], [6.121, 3.578, 14.78], [10.202, 3.554, 19.978], [8.638, 0.75, 21.633], [4.043, 2.996, 14.348], [8.566, 6.795, 18.112], [1.577, 6.03, 15.033], [3.44, 8.675, 19.981]]}, "structure_after_r2SCAN": {"cell_angstrom": [10.5, 10.5, 31.0], "elements": "Si O O O O Si Si O O O Si O Si O O Si Si O Si Si O O O O O O O Si O O Si O O O O O O O Si O Si Si O O Si O Si O O O O Si O O O O Si O O O Si O O Si O O Si O O Si Si Si O Hf Hf O O O O O O O O Hf O Hf O O O O O Hf O Hf O Hf O O O O O Hf Hf O O Hf Hf O O O O O Hf Hf O O O O Hf Hf O O O O Hf Hf O O O O Hf Hf O O Hf Hf O Hf Hf O O O Hf O Zr O O Dy O O Zr Dy Zr O O O Zr O O O O O O O Zr Dy O Dy O Dy O O O Dy O Zr O", "tags": "000001011011011100101010101100101100001101100101011011011110000110100100221222121111112221212121122121112212111222111122122112111222222112212211111111111111111111111111111111111", "positions_angstrom": [[2.89, 8.423, 6.02], [7.888, 6.806, 6.368], [8.286, 2.009, 7.347], [9.665, 8.575, 5.872], [4.387, 8.602, 5.445], [1.213, 8.778, 16.502], [6.776, 9.222, 8.902], [4.032, 3.024, 10.167], [0.626, 8.2, 12.238], [8.072, 8.752, 8.038], [3.244, 0.131, 13.4], [9.945, 4.855, 10.927], [1.938, 3.24, 7.087], [7.259, 0.014, 9.758], [-0.645, 6.087, 13.245], [9.426, 6.084, 9.98], [1.843, 8.073, 8.561], [3.144, 2.26, 6.608], [9.992, 8.712, 11.208], [1.388, 6.0, 6.562], [6.362, 2.161, 10.754], [4.971, 0.527, 5.855], [4.281, 1.319, 13.033], [1.742, 9.541, 5.663], [8.102, 6.249, 11.017], [8.966, 5.626, 8.557], [10.075, 7.556, 10.011], [8.991, 5.251, 12.24], [0.643, 9.047, 8.02], [0.4, 2.81, 6.783], [10.428, 1.27, 10.442], [2.182, 4.626, 6.324], [2.901, 7.029, 12.364], [1.448, 8.016, 15.07], [7.006, 9.18, 5.61], [5.868, 2.868, 6.299], [1.496, 6.551, 8.094], [10.315, 5.756, 6.264], [2.157, 8.353, 11.718], [6.448, 8.101, 10.073], [8.16, 8.385, 6.444], [7.451, 0.998, 11.095], [7.138, 0.339, 12.494], [10.125, 0.452, 6.392], [8.85, 5.644, 6.933], [1.311, 2.171, 10.811], [0.329, 9.528, 6.482], [2.251, 8.208, 10.103], [4.987, 1.571, 8.359], [8.979, 1.695, 11.047], [4.422, 4.867, 12.741], [9.874, 1.693, 7.364], [10.515, 10.174, 10.789], [2.598, 9.849, 12.112], [2.157, 7.042, 5.585], [8.478, 8.632, 11.75], [7.208, 7.641, 11.443], [2.378, 4.731, 10.944], [2.721, 9.512, 16.714], [5.635, 9.435, 7.775], [4.702, 1.822, 6.766], [6.578, 3.609, 8.661], [3.113, 8.473, 7.637], [2.949, 5.386, 12.307], [2.302, 0.932, 14.502], [1.97, 3.516, 8.672], [2.415, 3.286, 10.187], [10.328, 1.296, 8.849], [8.047, 4.34, 6.469], [5.486, 2.628, 9.506], [7.188, 3.207, 7.191], [5.518, 9.542, 6.162], [2.621, 2.146, 23.356], [9.62, 0.675, 24.749], [0.87, 7.533, 19.67], [6.116, 2.145, 23.36], [4.366, 4.632, 25.126], [4.372, 7.074, 25.177], [4.444, 8.734, 21.496], [4.372, 9.882, 25.122], [7.276, 4.695, 16.214], [2.657, 3.131, 16.195], [4.141, 9.472, 14.044], [2.611, 10.076, 21.079], [0.767, 1.706, 17.56], [9.693, 4.983, 21.12], [9.618, 4.673, 23.169], [9.615, 7.396, 23.364], [9.626, 9.924, 23.165], [9.421, 1.028, 19.322], [0.873, 9.879, 25.12], [4.335, 7.402, 19.813], [2.618, 4.674, 23.17], [2.618, 4.83, 21.036], [9.619, 2.148, 23.363], [6.102, 4.89, 21.096], [0.852, 8.84, 21.47], [2.619, 7.394, 23.366], [7.867, 4.633, 25.124], [4.322, 6.007, 21.32], [6.123, 7.392, 23.358], [0.721, 2.564, 19.403], [7.912, 7.439, 19.725], [9.683, 6.253, 19.467], [0.873, 1.821, 25.172], [2.622, 0.675, 24.747], [4.456, 2.224, 19.809], [7.865, 7.077, 25.184], [7.847, 8.778, 21.463], [9.594, 8.779, 19.548], [7.829, 3.532, 21.555], [2.625, 9.919, 23.165], [6.119, 5.926, 24.753], [7.867, 3.263, 23.651], [4.359, 3.486, 21.528], [0.971, 6.1, 21.214], [2.743, 3.339, 19.547], [0.871, 4.287, 18.224], [6.118, 0.677, 24.752], [7.868, 8.512, 23.648], [4.321, 0.756, 21.157], [0.866, 4.629, 25.125], [7.873, 9.886, 25.117], [7.872, 6.044, 21.214], [7.807, 2.293, 19.863], [0.868, 8.51, 23.648], [2.7, 5.905, 15.875], [6.152, 0.937, 19.279], [3.422, 0.991, 18.52], [4.367, 1.826, 25.179], [4.368, 3.265, 23.651], [4.372, 8.511, 23.65], [0.863, 7.071, 25.178], [6.119, 9.922, 23.168], [9.614, 5.925, 24.754], [6.175, 10.096, 21.044], [0.861, 3.553, 21.436], [0.87, 3.263, 23.649], [2.616, 5.924, 24.756], [4.83, 4.354, 17.466], [7.867, 1.825, 25.178], [6.12, 4.67, 23.17], [9.654, 10.195, 20.954], [6.096, 3.465, 19.656], [2.502, 1.165, 16.642], [6.12, 8.788, 19.474], [6.04, 6.197, 19.472], [5.042, 9.939, 17.728], [5.495, 6.397, 15.26], [0.09, 9.898, 16.378], [6.035, 6.052, 17.223], [9.239, 0.881, 17.069], [6.362, 2.836, 16.456], [8.017, 2.752, 17.801], [5.852, 9.217, 15.974], [7.824, 4.424, 12.9], [2.699, 4.759, 17.455], [2.732, 6.087, 19.307], [-0.145, 5.165, 15.856], [2.017, 4.737, 13.478], [4.553, 7.522, 17.694], [7.496, 1.314, 15.722], [6.404, 7.064, 12.67], [0.948, 7.69, 17.667], [6.17, 5.23, 13.81], [3.922, 7.89, 15.488], [1.073, 0.817, 20.682], [9.205, 4.904, 17.591], [4.765, 1.341, 16.241], [6.04, 0.24, 14.387], [5.62, 3.418, 14.602], [9.452, 3.605, 19.659], [7.858, 0.787, 21.281], [3.531, 3.038, 14.175], [7.843, 6.796, 17.779], [0.895, 6.086, 14.636], [2.68, 8.726, 19.614]]}, "notes_on_the_results": {"known_limit": "Where our DFT code holds a lanthanide's 4f shell in the core, it uses pslibrary's PAW files with an added f projector. That projector was set by agreement with VASP, so a repeat in VASP isn't wholly independent. "}, "run_times": ["melt and quench of 2 cells with the learned potential PET-MAD, 64 runs (177 atoms): 2,281 to 5,021 s each on 4 vCPUs (AMD EPYC, Intel Xeon).", "r²SCAN relaxation in our DFT code, 128 runs (177 atoms): 111 to 1,542 s each on 16 vCPUs (AMD EPYC, Intel Xeon).", "HSE06 single point in our DFT code, 4 runs (177 atoms): 526 to 774 s each on 16 vCPUs (AMD EPYC)."]}